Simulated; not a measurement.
{"formula": "Ag2AuBi", "space_group": "Cmcm", "property": "electric field gradients and quadrupole couplings", "method": {"name": "r²SCAN", "program": "dft", "known_error": "These runs use's own PAW data, which differ from the ground state's."}, "notes": ["Spin–orbit coupling is left out, which can move the gradients at and beside Au and Bi. In our tests it moved some heavy elements' by next to nothing, and Bi's in Bi₂Se₃ by over half."], "caution": "Some of these results are doubtful; see the notes after them.", "values": {"sites": {"Ag": {"Vzz_1e21_V_per_m2": -2.4, "asymmetry": 0.23}, "Au": {"Vzz_1e21_V_per_m2": -8.77, "asymmetry": 0.47, "isotope": "197Au", "quadrupole_coupling_size_MHz": 116, "highest_NQR_line_MHz": 60.1}, "Bi": {"Vzz_1e21_V_per_m2": -18.8, "asymmetry": 0.2, "Vzz_axis": "along c", "isotope": "209Bi", "quadrupole_coupling_size_MHz": 191, "highest_NQR_line_MHz": 31.8}}}, "structure": {"cell": {"a": 3.369, "b": 11.188, "c": 8.927}, "sites": [["Ag", "8f", 0, 0.1381, 0.0174], ["Au", "4c", 0, 0.7219, 0.25], ["Bi", "4c", 0, 0.4594, 0.25]], "relaxed_in": "r²SCAN", "starting_structure": "a calculated one from the Alexandria database"}, "ground_state": {"method": "r²SCAN", "program": "dft", "energy_above_hull_meV_per_atom": 124, "magnetic_order": "none"}, "notes_on_the_results": {"notes": ["The gradients are for atoms at rest. Vzz is the tensor's principal value of largest size. A coupling is the size of eQVzz/h, for the isotope's tabulated quadrupole moment Q (Stone, IAEA, INDC(NDS)-0833, 2021, and for Bi arXiv:2503.19488).", "At Bi, a coarser mesh of k-points changes the gradient by 6%.", "By Löwdin's projections in the DFT code, Bi's p orbital along the axis of Vzz holds 1.27 electrons, and the two across it 1.11 each on average. These counts move charge from anions to cations, so they compare only between sites with like neighbours, and to about 0.03 electron. In our tests an imbalance of under 0.2 electron followed the gradient poorly.", "The gradient at Au is less sure than the known error says. Those of linear gold(I) were 11 to 38% too small, and those of square-planar gold(III) up to 1.9 mm/s off, most of all where the measured one is near zero.", "At Ag and Au, a coarser mesh of k-points may change the gradient by up to a quarter, or by 0.04 × 10²¹ V/m² where it is small."]}, "run_times": {"this_property": ["r²SCAN single point with electric field gradients (8 atoms, 2,304 k-points): 62 s on 4 vCPUs (Intel Xeon).", "r²SCAN single point with electric field gradients on a coarser k-mesh as a check (8 atoms, 1,176 k-points): 52 s on 4 vCPUs (Intel Xeon).", "r²SCAN single point (8 atoms, 576 k-points): 49 s on 4 vCPUs (AMD EPYC).", "Together these used 11 vCPU-minutes."]}}